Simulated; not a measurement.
{"formula": "Mn3FeRh2As3", "space_group": "Amm2", "property": "magnetocrystalline anisotropy and orbital moments", "method": {"name": "r²SCAN with spin–orbit coupling, in the projected form, by second variation, summed by tetrahedra, without the spins' canting", "program": "dft", "known_error": "On 20 ferromagnetic metals in our tests, given their measured structures and orders, it had the measured easy direction for 16 and the anisotropy constant within a factor of two for 10, but another order can reverse its sign. r²SCAN has no unique form for spins that can tilt. On 60 random magnets with small cells, in the DFT code but with smearing, older PAW data and coarser k-meshes, the spin–orbit part in its multicollinear form, which we trust less, differed from the projected form's by a median of 21%, and had the other sign for 6."}, "notes": ["The anisotropy field is 2K/M, the magnetic hardness is √(K/μ₀M²), and the bound on the energy product is for a coercivity as large as that field.", "The anisotropy is for 0 K, and includes the dipolar energy. We haven't tested the orbital moments against measurements.", "The remaining notes are on the crystal's structure and ground state.", "r²SCAN puts the magnetic metals Cr, Fe and Co too low in energy beside many of their compounds, so one that has been made can seem unstable, most of all where that element is among its competing phases.", "r²SCAN can give a metal moments that are too large, or that the real one lacks, and can choose the wrong order.", "r²SCAN's large moments on Mn made several metals' volumes over 5% too large in our tests."], "structure": {"cell": {"a": 3.683, "b": 11.231, "c": 6.446}, "sites": [["Mn", "2a", 0, 0, 0], ["Mn", "4d", 0, 0.2067, 0.4036], ["Fe", "2b", 0.5, 0, 0.3399], ["Rh", "4e", 0.5, 0.1293, 0.734], ["As", "2a", 0, 0, 0.5895], ["As", "4e", 0.5, 0.1648, 0.1115]], "relaxed_in": "r²SCAN", "starting_structure": "a calculated one, made by putting other elements into a structure from the Materials Project or the Crystallography Open Database and relaxing it with the learned potential PET-OMat"}, "values": {"anisotropy_constant_MJ_per_m3": 1.22, "anisotropy_energy_meV_per_magnetic_atom": 0.25, "easy_axis": "a", "hard_axis": "b", "direction_is_clear_of_the_k_point_error": true, "anisotropy_field_T": 3.8, "magnetic_hardness_parameter": 1.52, "bound_on_the_energy_product_kJ_per_m3": 132, "spin_magnetisation_T": 0.81, "orbital_moments_μB": {"spins along a": {"Mn1": 0.015, "Mn2": 0.02, "Fe": 0.05, "Rh": 0.004, "As2": 0.004}, "spins along c": {"Mn1": 0.016, "Mn2": 0.019, "Fe": 0.064, "Rh": 0.002, "As2": 0.004}}}, "ground_state": {"method": "r²SCAN", "program": "dft", "energy_above_hull_meV_per_atom": 23, "magnetic_order": "ferrimagnetic"}, "notes_on_the_results": {"notes": ["In the calculated order, spins are opposed in all of the Fe–Mn1 pairs at 2.86 Å and in all of the Fe–Mn2 pairs at 2.99 Å. An element's sites are numbered as they come in the structure. The real crystal's pattern can be another.", "Spin–orbit coupling is added to the collinear state by second variation. In r²SCAN the spin moments within atomic spheres are Mn1 4.00, Mn2 3.90, Fe −2.54, As1 −0.05, As2 −0.06 μB. The magnetic atoms are taken to be those of Mn1, Mn2 and Fe.", "The easiest direction is a. Spins along c cost 0.254 meV per magnetic atom more, and along b, the hardest, 0.284. The barrier between the first two is K = 1.22 MJ/m³, to within about 0.12 from the k-points and how they are summed.", "In meV per magnetic atom, the energy along c less that along a is made of +0.235 from spin–orbit coupling in second variation with smearing, +0.033 from removing the smearing and −0.013 from the dipolar fields between the atoms (without a sample's shape). Half the change in each element's spin–orbit energy is Mn +0.011, Fe −0.010, Rh +0.257, As −0.028. That splits what two elements cause together equally between them, and would add up to the first part if second order were exact.", "Orbital moments are means over a site's atoms, projected on orthogonalised (Löwdin) atomic orbitals, in second variation, and positive where parallel to the atom's spin.", "The dipolar part is summed over the spin density of the run without spin–orbit coupling. It leaves out each atom's field on itself, taking an atom to be all the points that lie nearest to it.", "In its projected form, r²SCAN sees the spin density only along the direction that is being tested, so a tilt of the spins away from that direction has no exchange field. Symmetry lets the spins cant when they lie along some of these directions. The projected form leaves out the energy of that canting, which can exceed the whole anisotropy, and reverse its sign.", "The finest k-mesh has 8,100 points. The directions' energies are summed on it by tetrahedra, which have no smearing but converge more slowly with the k-mesh. The density, the spin and orbital moments and the elements' shares have a Gaussian smearing of 0.1 eV. The PAW data and the cutoff, of 561 eV, are the defaults of the DFT code."]}, "run_times": {"this_property": ["r²SCAN single point (9 atoms, 300 k-points, spin-polarised): 47 s on 4 vCPUs (Intel Xeon).", "NumPy and SciPy, dipolar sum over the spin density: 5 s on 4 vCPUs (Intel Xeon).", "r²SCAN single point with force-theorem magnetic anisotropy, continued from the converged state, 2 runs (9 atoms, 300 k-points, spin-polarised): 6.1 min (2,400-point k-mesh for the non-self-consistent bands) and 17 min (8,100-point k-mesh for the non-self-consistent bands) on 4 vCPUs (Intel Xeon).", "Together these used 95 vCPU-minutes."]}}